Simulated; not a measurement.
{"formula": "V5Ga2Ge", "space_group": "I4/mcm", "property": "magnetic ground state among collinear orders", "method": {"name": "r²SCAN", "program": "dft", "known_error": "On metals of V to Ni other than oxides and halides in our tests, it told rightly whether a magnet has a net moment or is an antiferromagnet in 82 of 96, made strong magnets' net moments 14% too large on average, and gave moments to 13 of 22 that have no magnetic order. Its competing phases and elements may have used any of our builds. Put on one zero, their energies agreed within 0.13 meV per atom in nine of ten, but about one magnetic run in fifty ended in another state."}, "notes": ["The moments are spins alone, and a site's is that within a sphere whose radius is about 0.4 of its atom's shortest bond.", "A label such as V1 counts that element's sites, in the structure's order.", "Plain r²SCAN's moments in the antiferromagnetic metals that we tested were about right where the measured ones are large, but 1 to 2 μB too high where those are about 2 μB or less. Plain r²SCAN also gives moments, small or large, to many metals that have no magnetic order.", "r²SCAN's large moments on V made several metals' volumes over 5% too large in our tests."], "caution": "Some of these results are doubtful; see the notes after them.", "values": {"magnetic_order": "antiferromagnetic", "kind_of_order_is_decided_in_this_method": true, "net_moment_μB_per_formula_unit": 0.0, "site_moments_μB": {"V1": [1.66, -1.66], "V2": [0.92, -0.92], "Ga": [0.04, -0.04]}, "list_of_orders": [{"order": "the ground state's order (spins opposed in all of the V2–V2 pairs at 2.53 Å and all at 2.88 Å)", "energy_meV_per_magnetic_atom": -23}, {"order": "spins opposed in all of the V2–V2 pairs at 2.53 Å (0.4 μB on only 3/5 of the V)", "energy_meV_per_magnetic_atom": -0.3}, {"order": "no moments", "energy_meV_per_magnetic_atom": 0}]}, "structure": {"cell": {"a": 6.439, "c": 10.899}, "sites": [["V", "4c", 0, 0, 0], ["V", "16l", 0.1621, 0.6621, 0.1603], ["Ga", "8h", 0.3645, 0.8645, 0], ["Ge", "4a", 0, 0, 0.25]], "relaxed_in": "r²SCAN", "starting_structure": "a calculated one from the Alexandria database"}, "ground_state": {"method": "r²SCAN", "program": "dft", "energy_above_hull_meV_per_atom": 48}, "notes_on_the_results": {"notes": ["By their coarse meshes of k-points, the list's energies can be several meV off.", "Spins are opposed in all of the V2–V2 pairs at 2.53 Å and in all at 2.86 Å. The spins form alternating (001) layers, 1.8 to 2.0 Å apart. Only some starts reach its moments, and DFT often gives such a metal moments that the real one lacks, so this one's may not be real.", "This is the lowest state found from ten collinear starts. The list's distances and energies, per V, are from rougher runs with fewer k-points, on the structure relaxed from parallel spins. With the two compared states relaxed and with the full k-points, this state lies 32 meV per V below the state without moments."]}}